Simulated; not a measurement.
{"formula": "HgCdSe2", "space_group": "Cm", "property": "electric field gradients and quadrupole couplings", "method": {"name": "r²SCAN+rVV10", "program": "dft", "known_error": "These runs use's own PAW data, which differ from the ground state's."}, "notes": ["The gradients are for atoms at rest. Vzz is the tensor's principal value of largest size. A coupling is the size of eQVzz/h, for the isotope's tabulated quadrupole moment Q (Stone, IAEA, INDC(NDS)-0833, 2021). A site's number counts its element's sites in the structure's order.", "Spin–orbit coupling is left out, which can move the gradients at and beside Hg. In our tests it moved some heavy elements' by next to nothing, and Bi's in Bi₂Se₃ by over half.", "The remaining notes are on the crystal's structure and ground state.", "The ground state's two gaps alone don't show whether spin–orbit coupling has inverted the bands."], "caution": "Some of these results are doubtful; see the notes after them.", "values": {"sites": {"Hg1": {"Vzz_1e21_V_per_m2": 0.91, "asymmetry": 0.72, "Vzz_axis": "at 55° to its shortest bond (to Se)", "isotope": "201Hg", "quadrupole_coupling_size_MHz": 8.48, "highest_NQR_line_MHz": 4.59}, "Hg2": {"Vzz_1e21_V_per_m2": 0.44, "asymmetry": 0.32, "Vzz_axis": "towards a neighbouring Se", "isotope": "201Hg", "quadrupole_coupling_size_MHz": 4.11, "highest_NQR_line_MHz": 2.09}, "Cd1": {"Vzz_1e21_V_per_m2": 0.44, "asymmetry": 0.47}, "Cd2": {"Vzz_1e21_V_per_m2": 0.46, "asymmetry": 0.93}, "Se1": {"Vzz_1e21_V_per_m2": -5.62, "asymmetry": 1.0}, "Se2": {"Vzz_1e21_V_per_m2": 5.12, "asymmetry": 0.04}, "Se3": {"Vzz_1e21_V_per_m2": 5.37, "asymmetry": 0.94}, "Se4": {"Vzz_1e21_V_per_m2": -5.96, "asymmetry": 0.07}}}, "structure": {"cell": {"a": 16.008, "b": 4.331, "c": 7.487, "beta": 117.76}, "sites": [["Hg", "2a", 0, 0, 0], ["Hg", "2a", 0.249, 0, 0.5837], ["Cd", "2a", 0.4988, 0, 0.4993], ["Cd", "2a", 0.7498, 0, 0.0858], ["Se", "2a", 0.0607, 0, 0.3967], ["Se", "2a", 0.312, 0, 0.3114], ["Se", "2a", 0.563, 0, 0.8946], ["Se", "2a", 0.8118, 0, 0.8143]], "relaxed_in": "r²SCAN+rVV10", "starting_structure": "a calculated one from the Alexandria database"}, "ground_state": {"method": "r²SCAN+rVV10", "program": "dft", "energy_above_hull_meV_per_atom": 19, "magnetic_order": "none"}, "notes_on_the_results": {"notes": ["We haven't compared a gradient at Hg1 and Hg2 with measurement, so the known error doesn't cover it.", "Where the asymmetry is near 1, Vzz's sign and axis say little.", "The remaining notes are on the crystal's structure and ground state.", "In r²SCAN+rVV10, a gap as narrow as this crystal's is often half the real one, or less."]}, "run_times": {"this_property": ["r²SCAN+rVV10 single point with electric field gradients (8 atoms, 200 k-points): 26 s on 4 vCPUs (Intel Xeon)."]}}